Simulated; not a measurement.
{"formula": "BaMg2InSn", "space_group": "P4/nmm", "property": "Bader charges", "method": {"name": "r²SCAN, with Bader's analysis of the density", "program": "our DFT code", "known_error": "In our tests on over 100 crystals, our DFT code's and VASP's mean charges of an element differed by 0.01 e in the median, and by about 0.3 e at most, in perchlorates, where our DFT code's match a calculation with all the electrons."}, "notes": ["Sites are numbered by element in the order of the structure's list, and are given only where an element's atoms differ by 0.05 e or more.", "A Bader charge is not an oxidation state: in a salt it's usually smaller, and in an alloy it also counts how the atoms share the space.", "Our own script averages the atoms' charges, and gives any maximum of the density on a bond between two like atoms of a non-metal or metalloid to those atoms.", "Electrons between the atoms, as in an electride, count as an atom's unless the density has a maximum there.", "The values leave out spin–orbit coupling."], "values": {"mean_charges_e": {"Ba": 1.22, "Mg": 1.39, "In": -1.35, "Sn": -2.64}, "charges_of_unlike_sites_e": {"Mg1": 1.45, "Mg2": 1.32}, "mean_basin_volumes_Å3": {"Ba": 30.3, "Mg": 9.1, "In": 42.5, "Sn": 55.4}}, "structure": {"origin_choice": 2, "cell": {"a": 4.835, "c": 12.53}, "sites": [["Ba", "2c", 0.25, 0.25, 0.2438], ["Mg", "2a", 0.75, 0.25, 0], ["Mg", "2c", 0.25, 0.25, 0.6378], ["In", "2b", 0.75, 0.25, 0.5], ["Sn", "2c", 0.25, 0.25, 0.8657]], "relaxed_in": "r²SCAN", "starting_structure": "a calculated one from the Open Quantum Materials Database"}, "ground_state": {"method": "r²SCAN", "program": "our DFT code", "energy_above_hull_meV_per_atom": 0, "magnetic_order": "none"}, "run_times": {"this_property": ["Our DFT code, r²SCAN single point with Bader charges (10 atoms, 300 k-points): 18 s on 4 vCPUs (AMD EPYC)."]}}